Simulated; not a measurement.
{"formula": "(NH4)2Zn2P6O18·8H2O", "space_group": "P-1", "property": "effective masses", "method": {"name": "r²SCAN+rVV10 without spin–orbit coupling or phonons, as the bare bands' conductivity masses, averaged over each edge's carriers at 300 K", "program": "The DFT code and BoltzTraP2 26.3.1", "known_error": "We have no test on bands as narrow as its holes', whose masses depend strongly on the functional, and whose real carriers often hop as small polarons, while in our tests the electrons' masses of 12 semiconductors were 8% off HSE06's."}, "notes": ["A carrier's mass is the harmonic mean over directions.", "The distance to the next band is the least at one k-point, among the states within 0.1 eV of the edge.", "A density-of-states mass gives the effective density of states at 300 K, and can lie under the conductivity mass where a band isn't parabolic.", "Values are capped at 50 mₑ. A heavier mass is only rough, and the interpolation's noise can make it far too light.", "Coordinates of k are in the reciprocal axes of the conventional cell.", "The remaining notes are on the crystal's structure and ground state.", "The gap in r²SCAN+rVV10 is typically 20 to 30% too narrow, by our tests."], "structure": {"cell": {"a": 7.231, "b": 8.606, "c": 10.27, "alpha": 71.25, "beta": 75.68, "gamma": 68.48}, "sites": [["N", "2i", 0.126, 0.2104, 0.5803], ["H", "2i", 0.0276, 0.7478, 0.3937], ["H", "2i", 0.1843, 0.3046, 0.5767], ["H", "2i", 0.1651, 0.1763, 0.4874], ["H", "2i", 0.1966, 0.6597, 0.0602], ["H", "2i", 0.1857, 0.1019, 0.6558], ["H", "2i", 0.2664, 0.5434, 0.3061], ["H", "2i", 0.3394, 0.8207, 0.8087], ["H", "2i", 0.3346, 0.771, 0.0427], ["H", "2i", 0.3785, 0.8436, 0.4375], ["H", "2i", 0.3817, 0.6809, 0.2619], ["H", "2i", 0.4291, 0.78, 0.5898], ["H", "2i", 0.4874, 0.1076, 0.2847], ["Zn", "1a", 0, 0, 0], ["Zn", "1h", 0.5, 0.5, 0.5], ["P", "2i", 0.0732, 0.5284, 0.7581], ["P", "2i", 0.137, 0.1137, 0.2245], ["P", "2i", 0.3031, 0.223, 0.9321], ["O", "2i", 0.0611, -0.0045, 0.1898], ["O", "2i", 0.0535, 0.7186, 0.7613], ["O", "2i", 0.1286, 0.4921, 0.2214], ["O", "2i", 0.1758, 0.4247, 0.8967], ["O", "2i", 0.2017, 0.1251, 0.8934], ["O", "2i", 0.2408, 0.0535, 0.349], ["O", "2i", 0.2202, 0.4852, 0.6343], ["O", "2i", 0.2342, 0.76, -0.0017], ["O", "2i", 0.287, 0.1871, 0.0963], ["O", "2i", 0.3209, 0.6069, 0.3435], ["O", "2i", 0.3898, 0.8718, 0.7133], ["O", "2i", 0.4623, 0.7464, 0.5005], ["O", "2i", 0.4815, 0.7993, 0.1256]], "relaxed_in": "r²SCAN+rVV10", "starting_structure": "a measured one from the Crystallography Open Database"}, "values": {"electron_mass_mₑ": 0.51, "electron_masses_by_direction_mₑ": {"at 16° from [1−1−1]": 0.52, "across that direction": 0.51}, "electron_mass_within_layers_mₑ": 0.51, "electron_density_of_states_mass_mₑ": 0.51, "effective_density_of_conduction_states_at_300_K_per_cm3": 9.1e+18, "conduction_bottom_at": "Γ", "distance_to_the_next_conduction_band_eV": 1.68, "hole_mass_mₑ": 9.4, "hole_masses_by_direction_mₑ": {"at 2° from a": 3.8, "at 26° from b": 26, "at 13° from the normal to the ab plane": "over 50"}, "hole_mass_within_layers_mₑ": 14, "hole_density_of_states_mass_mₑ": 6.8, "effective_density_of_valence_states_at_300_K_per_cm3": 4.4e+20, "valence_top_at": "zone-boundary point k = (0, 0.5, 0.5)", "distance_to_the_next_valence_band_eV": 0.06}, "ground_state": {"method": "r²SCAN+rVV10", "program": "dft", "energy_above_hull_meV_per_atom": 23, "magnetic_order": "none"}, "notes_on_the_results": {"notes": ["Holes, whose edge lies at the zone-boundary point k = (0, 0.5, 0.5): 3.77 mₑ at 2° from a, 26.1 at 26° from b and 61 at 13° from the normal to the ab plane, with a harmonic mean of 9.38. Within the layers the mass runs from 8.96 mₑ at 9° from [11−1] to 28.8 at 5° from [1−1−1], with a harmonic mean of 13.7. Their density-of-states mass, with all bands and valleys, is 6.78 mₑ. At the edge's own wavevector, the next band lies 0.17 eV lower. Among the states within 0.1 eV of the edge, that vertical distance falls to about 0.06 eV."]}, "run_times": {"this_property": ["r²SCAN+rVV10 single point with band energies, 5 runs (60 atoms, 18 k-points): from 19 s (bands at 51 k-points) to 57 s (bands at 320 k-points) on 16 vCPUs (AMD EPYC), summing to 4.0 min.", "BoltzTraP2, band interpolation and Boltzmann transport (60 atoms, 7 bands, 557 irreducible k-points): 4 s on 4 vCPUs (AMD EPYC).", "Together these used 63 vCPU-minutes."]}}